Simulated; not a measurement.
{"formula": "Ti4N5", "space_group": "I4/m", "property": "Bader charges", "method": {"name": "r²SCAN, with Bader's analysis of the density", "program": "our DFT code", "known_error": "In our tests on over 100 crystals, our DFT code's and VASP's mean charges of an element differed by 0.01 e in the median, and by about 0.3 e at most, in perchlorates, where our DFT code's match a calculation with all the electrons."}, "notes": ["Sites are numbered by element in the order of the structure's list, and are given only where an element's atoms differ by 0.05 e or more.", "A Bader charge is not an oxidation state: in a salt it's usually smaller, and in an alloy it also counts how the atoms share the space.", "Our own script averages the atoms' charges, and gives any maximum of the density on a bond between two like atoms of a non-metal or metalloid to those atoms.", "Electrons between the atoms, as in an electride, count as an atom's unless the density has a maximum there."], "structure": {"cell": {"a": 6.655, "c": 4.133}, "sites": [["Ti", "8h", 0.1035, 0.2893, 0], ["N", "2a", 0, 0, 0], ["N", "8h", 0.1857, 0.6088, 0]], "relaxed_in": "r²SCAN", "starting_structure": "a calculated one from the Alexandria database"}, "values": {"mean_charges_e": {"Ti": 2.01, "N": -1.61}, "charges_of_unlike_sites_e": {"N1": -1.5, "N2": -1.63}, "mean_basin_volumes_Å3": {"Ti": 7.4, "N": 12.4}}, "ground_state": {"method": "r²SCAN", "program": "our DFT code", "energy_above_hull_meV_per_atom": 43, "magnetic_order": "none"}, "run_times": {"this_property": ["Our DFT code, r²SCAN single point with Bader charges (9 atoms, 1,215 k-points): 15 s on 4 vCPUs (AMD EPYC)."]}}